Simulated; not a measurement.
{"formula": "Cu3Al", "space_group": "Pmmm", "property": "Bader charges", "method": {"name": "r²SCAN, with Bader's analysis of the density", "program": "our DFT code", "known_error": "In our tests on over 100 crystals, our DFT code's and VASP's mean charges of an element differed by 0.01 e in the median, and by about 0.3 e at most, in perchlorates, where our DFT code's match a calculation with all the electrons."}, "notes": ["Sites are numbered by element in the order of the structure's list, and are given only where an element's atoms differ by 0.05 e or more.", "A Bader charge is not an oxidation state: in a salt it's usually smaller, and in an alloy it also counts how the atoms share the space.", "Our own script averages the atoms' charges, and gives any maximum of the density on a bond between two like atoms of a non-metal or metalloid to those atoms.", "Electrons between the atoms, as in an electride, count as an atom's unless the density has a maximum there."], "values": {"mean_charges_e": {"Cu": -0.5, "Al": 1.51}, "charges_of_unlike_sites_e": {"Cu1": -0.18, "Cu2": -0.67}, "mean_basin_volumes_Å3": {"Cu": 13.6, "Al": 7.6}}, "structure": {"cell": {"a": 2.763, "b": 3.294, "c": 5.334}, "sites": [["Cu", "1a", 0, 0, 0], ["Cu", "2t", 0.5, 0.5, 0.2447], ["Al", "1c", 0, 0, 0.5]], "relaxed_in": "r²SCAN", "starting_structure": "a calculated one from the Alexandria database"}, "ground_state": {"method": "r²SCAN", "program": "our DFT code", "energy_above_hull_meV_per_atom": 52, "magnetic_order": "none"}, "notes_on_the_results": {"notes": ["The remaining notes are on the crystal's structure and ground state.", "The crystal lies 52 meV per atom above another structure of this formula, one from the Materials Project in space group Pmmn."]}, "run_times": {"this_property": ["Our DFT code, r²SCAN single point with Bader charges (4 atoms, 4,212 k-points): 28 s on 4 vCPUs (AMD EPYC)."]}}